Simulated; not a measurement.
{"formula": "CaRu2C2", "space_group": "I4/mmm", "property": "relaxed structure and formation energy", "method": {"name": "r²SCAN", "program": "dft", "known_error": "On alloys and other crystals with few anions or none in our tests, it missed measured formation enthalpies by 0.05 eV per atom and volumes by 1.5% on average. Its competing phases and elements may have used any of our builds. Put on one zero, their energies agreed within 0.13 meV per atom in nine of ten, but about one magnetic run in fifty ended in another state."}, "notes": ["The hull is built from a list of measured and predicted phases of these elements, in the same method. Most of those were relaxed by a learned potential and then loosely by DFT, which in a few left the potential's cell as it was.", "In our tests the cohesive energies of 22 transition metals missed by 0.4 eV per atom on average, and a compound carries its elements' errors in proportion.", "The states at the Fermi level are averaged over about 0.1 eV."], "structure": {"cell": {"a": 3.788, "c": 9.922}, "sites": [["Ca", "2a", 0, 0, 0], ["Ru", "4d", 0, 0.5, 0.25], ["C", "4e", 0, 0, 0.3291]], "relaxed_in": "r²SCAN", "before_relaxation": {"source": "a guess, made by putting other elements into a structure that a learned potential had relaxed, and scaling its cell", "space_group": "I4/mmm", "cell": {"a": 3.849, "c": 8.762}, "sites": [["Ca", "2a", 0, 0, 0], ["Ru", "4d", 0, 0.5, 0.25], ["C", "4e", 0, 0, 0.3639]]}}, "values": {"formation_energy_eV_per_atom": 0.077, "energy_above_hull_meV_per_atom": 217, "cohesive_energy_eV_per_atom": 5.9, "band_gap_eV": 0.0, "states_at_fermi_level_per_eV_per_atom": 0.34, "unenhanced_sommerfeld_coefficient_mJ_per_K2_per_mol_of_atoms": 0.8, "density_g_per_cm3": 6.21, "volume_Å3_per_atom": 14.24, "magnetic_order": "none", "dimensions_of_bonding": 3, "is_polar": false, "nearest_neighbours_Å": {"Ru–C": 2.05, "Ca–Ru": 3.12}, "neighbours": {"Ca": "8 Ru at 3.12 Å, 10 C (8 at 3.17 and 2 at 3.27 Å) and 4 Ca at 3.79 Å", "Ru": "4 C at 2.05 Å, 4 Ru at 2.68 Å and 4 Ca at 3.12 Å", "C": "4 Ru at 2.05 Å and 5 Ca (4 at 3.17 and 1 at 3.27 Å)"}, "lowest_mixture_of_other_formulas": [{"formula": "Ca2C3", "space_group": "C2/m", "share_of_atoms": 0.5, "formation_energy_eV_per_atom": -0.28, "structure_is_from": "our own calculations"}, {"formula": "Ru", "share_of_atoms": 0.4}, {"formula": "C", "share_of_atoms": 0.1}], "energy_above_that_mixture_meV_per_atom": 217}, "notes_on_the_results": {"notes": ["DFT reaches this structure both by itself and after a learned potential has taken the relaxation's first steps. No distortion of lower symmetry was looked for, except any that an order of spins or orbitals brings, so the crystal may be unstable against one.", "Through its 10 C, Ca shares faces with 4 Ca and 8 Ru, edges with 12 Ca, and corners with 16 Ru. Through its 4 C, Ru shares faces with 4 Ca, edges with 4 Ru, and corners with 8 Ca and 4 Ru (Ru–C–Ru 135°).", "The formation energy is relative to fcc Ca, hcp Ru and graphite.", "Another structure of this formula, one from Alexandria in space group Fddd, lies 211 meV per atom below the crystal. That structure has a formation energy of −0.134 eV per atom and 13.4 Å³ per atom, and is listed with 10 atoms in its primitive cell. On its own mesh of k-points, that structure's gap is zero in r²SCAN.", "No lower state came from starting with parallel spins."]}, "run_times": {"relaxation_and_ground_state": ["The learned potential PET-MAD, first guess at the structure, which DFT may not use (5 atoms): 11 s on 4 vCPUs (Intel Xeon).", "r²SCAN single point, 6 runs (5 atoms): from 4 s (147 k-points, spin-polarised) to 7 s (512 k-points, spin-polarised, light settings) on 4 vCPUs (AMD EPYC), summing to 34 s.", "r²SCAN relaxation, 3 runs (5 atoms): from 5 s (200 k-points, 2 steps) to 7 s (200 k-points, 8 steps) on 4 vCPUs (AMD EPYC), summing to 19 s.", "r²SCAN single point with band energies (5 atoms, 800 k-points, bands at 284 k-points): 13 s on 4 vCPUs (AMD EPYC).", "Together these used 5.1 vCPU-minutes."]}}